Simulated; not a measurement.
{"formula": "Tl2Au4S3", "space_group": "Pmmn", "property": "refractive index and optical absorption", "method": {"name": "r²SCAN by independent particles, moved to HSE06's gap, without excitons, local fields, phonons or spin–orbit coupling", "program": "dft", "known_error": "In our tests on 54 crystals with direct gaps over 1.2 eV, it missed the refractive index measured below the gap by 3% on average, while Abbe numbers were about a quarter too high, and absorption near the edge was often only half the measured."}, "notes": ["If p, d or f levels of Tl and Au form a band edge, spin–orbit coupling mixes them, which can brighten a weak or forbidden transition, though not one that parity forbids, and can shrink the spread between polarisations.", "The onsets share the error of HSE06's gap. In our tests on 56 compounds of Tl, Pb or Bi, HSE06 without spin–orbit coupling missed the measured gap by 0.5 eV on average, and was usually too wide.", "The remaining notes are on the crystal's structure and ground state.", "The gap in r²SCAN is typically 20 to 30% too narrow, by our tests.", "With spin–orbit coupling a gap in r²SCAN is usually too narrow, so it needn't be nearer the real one than the gap without."], "caution": "Some of these results are doubtful; see the notes after them.", "structure": {"origin_choice": 2, "cell": {"a": 7.574, "b": 12.181, "c": 4.804}, "sites": [["Tl", "4f", 0.5257, 0.25, 0.2615], ["Au", "4c", 0, 0, 0], ["Au", "4e", 0.25, 0.0918, 0.5551], ["S", "2a", 0.25, 0.25, 0.8245], ["S", "4e", 0.25, 0.5568, 0.2487]], "relaxed_in": "r²SCAN", "starting_structure": "a measured one from the Crystallography Open Database"}, "values": {"refractive_index_at_long_wavelengths": 3.1, "electronic_permittivity": 9.62, "refractive_index_at_589_nm": 3.78, "refractive_index_at_589_nm_by_polarisation": {"along a": 3.97, "along b": 3.56, "along c": 3.8}, "birefringence_at_long_wavelengths": 0.18, "birefringence_at_589_nm": 0.408, "abbe_number": null, "onset_of_direct_absorption_at_1_per_μm_eV": 1.93, "onset_above_band_gap_eV": 0.25, "onset_of_direct_absorption_at_10_per_μm_eV": 2.43, "direct_absorption_at_589_nm_per_μm": 6.0, "efficiency_of_an_ideal_solar_cell_0.5_μm_thick_by_direct_absorption_percent": 21.5}, "ground_state": {"method": "r²SCAN", "program": "dft", "energy_above_hull_meV_per_atom": 0, "magnetic_order": "none"}, "notes_on_the_results": {"notes": ["Every transition is moved up by 0.33 eV, which makes the least direct gap 1.68 eV, as in HSE06. That is also its band gap.", "The transition across r²SCAN's least direct gap, at Γ, is weak: its Kane energy 2|p|²/m is 0.17 eV, as a mean over polarisations (0.00 along a, 0.52 along b and 0.00 along c). The first transition at that point whose mean Kane energy is 1 eV or more lies 0.30 eV higher.", "Some polarisation reaches 1 per μm at 1.92 eV, and at 2.11 eV all of them do, a spread of 0.19 eV. By axis, it is first reached at 1.92 eV along a, 2.11 eV along b and 1.92 eV along c.", "Up to 9 eV, the mean ε₂, smoothed, has a peak of 14 at 3.3 eV.", "Light of 589 nm lies above the direct gap, so the index there is the real part of a complex one, which we haven't tested and which can change fast with the wavelength. The mean index rises by 0.3957 from 656 to 486 nm, for an Abbe number of 7.0, which doesn't count, since the crystal absorbs at or near those wavelengths.", "Sunlight (AM1.5G) offers 23.2 mA/cm² above the band gap of 1.68 eV, of which a film 500 nm thick on a mirror, with no reflection at its front, absorbs 17.1. With only the radiative loss of a perfect absorber with that gap, a film's efficiency would be 21.5%.", "Spin–orbit coupling, which is left out, narrows the least direct gap by 0.28 eV, and may move the onsets by as much. The absorption at 589 nm could then be much stronger.", "The remaining notes are on the crystal's structure and ground state.", "Its volume ends 6% larger than in the measured structure from which it began, which is beyond the usual error."]}, "run_times": {"this_property": ["HSE06 single point with band energies (18 atoms, 54 k-points, bands at 8 k-points): 63 s on 32 vCPUs (AMD EPYC).", "r²SCAN single point with independent-particle optics, 2 runs (18 atoms, 40 k-points): 33 s (1 k-point for the optics, 27 empty bands) and 14 min (81 empty bands) on 4 vCPUs (AMD EPYC).", "Together these used 91 vCPU-minutes."]}}